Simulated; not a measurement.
{"formula": "LiNbO2", "space_group": "P6_3/mmc", "property": "pair of antisites", "of": {"defect": "Li and Nb on each other's sites", "charge": 0}, "method": {"name": "r²SCAN supercell, relaxed in a fixed cell", "program": "dft", "known_error": "It wasn't checked against measurement; in seven tests a larger cell changed it by up to 0.34 eV, and may change it by more where the two atoms aren't neighbours or leave their sites."}, "notes": ["Two nearby atoms of unlike elements, from among Li and Nb, were exchanged in a supercell of 96 atoms that repeats every 10.1 Å, and all atoms were relaxed in the fixed cell.", "Only the neutral defect was calculated, though in a crystal with a gap a charged one may cost less.", "The remaining notes are on the crystal's structure and ground state.", "The gap in r²SCAN is typically 20 to 30% too narrow, by our tests."], "values": {"energy_to_exchange_two_nearby_atoms_eV": 4.99}, "structure": {"cell": {"a": 2.903, "c": 10.436}, "sites": [["Li", "2a", 0, 0, 0], ["Nb", "2c", "1/3", "2/3", 0.25], ["O", "4f", "1/3", "2/3", 0.6232]], "relaxed_in": "r²SCAN", "starting_structure": "a measured one from the Crystallography Open Database"}, "ground_state": {"method": "r²SCAN", "program": "dft", "energy_above_hull_meV_per_atom": 0, "magnetic_order": "none"}, "notes_on_the_results": {"notes": ["The pair is Li–Nb (3.10 Å), whose exchange takes 4.99 eV.", "The mean distance to the atoms that were nearest to each site goes from 2.11 to 2.12 Å with Nb on Li's site and from 2.14 to 2.22 Å with Li on Nb's site.", "The crystal's gap in r²SCAN is 1.84 eV, and the swap leaves 2.0 electrons in it, about 0.5 eV above the valence band, and 2.0 empty states in it, about 0.9 eV above the valence band, and 4.0 empty states in it, about 1.3 eV above the valence band. Further filled levels lie up to about 0.2 eV above the valence band.", "A learned potential (PET-OMat) gave DFT its first guess, and found no other low minimum by pushing the atoms around this pair, leaving aside any in which it goes back."]}, "run_times": {"this_property": ["The learned potential PET-OMat, relaxations of a supercell with an antisite pair (96 atoms, 1 defect position): 32 s on 16 vCPUs (Intel Xeon).", "r²SCAN relaxation in a fixed cell, 2 runs (96 atoms, 2×2×2 k-mesh): 67 s (5 steps) and 5.2 min (7 steps) on 16 vCPUs.", "r²SCAN single point, 3 runs (96 atoms): from 45 s (3×3×3 k-mesh) to 2.1 min (2×2×2 k-mesh, spin-polarised) on 16 vCPUs (AMD EPYC), summing to 4.7 min.", "r²SCAN single point, 2 runs (8 atoms): 2 s (324 k-points) and 2 s (96 k-points) on 4 vCPUs (AMD EPYC).", "Together these used 3.1 vCPU-hours.", "Its runs, timed or not, include those on the perfect crystal."]}}